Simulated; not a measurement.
{"material": "amorphous SiO₂/largely crystalline HfO₂ with an oxide layer of 50% Ga and 50% Lu", "family": "dipole layers between amorphous silica and largely crystalline hafnia", "design": {"dopant": "Ga", "codopant": "Lu", "share": 50}, "added_cations_1e14_per_cm2": {"Ga": 3.63, "Lu": 3.63}, "method": "Learned potentials made this structure. NEP89 quenched the two films, and PET-MAD relaxed them, and then, with every mass set to 25 u, melted the middle of the stack at 5000 K, held it at 3200 K for 4.5 ps, cooled it to 1400 K in 9 ps and then to 100 K, and relaxed it. r²SCAN at 500 eV (PAW, Γ point, dipole correction) then relaxed it for up to 12 steps, towards 0.12 eV/Å. Atoms tagged 0 stayed where the potentials put them, and those tagged 2 moved as one body. The undoped stacks' and crystalline oxides' values were calculated beforehand in the DFT code, with the same PAW files. A threshold shift is the vacuum step of a blank, which is the same stack with a layer of HfO₂, less this stack's.", "check_against_measurements": "This method missed its check: for six elements, differences between mean shifts were 0.32 V off, where 0.25 was allowed and predicting no change gives 0.44. That supports a large change's direction, and not its size. The other quantities are unchecked. No measured shift was compared for Ga. No measured shift was compared for Lu.", "limits": "There is no silicon channel, gate metal or fixed charge, and the layer was put at the interface by hand. The potentials have no explicit long-range electrostatics. PET-MAD's energies favour large dipoles more than r²SCAN's do, so it probably exaggerates differences between layers. The slab's free faces can set its gap. The melt's height is fixed by an assumed volume for each oxide, which the added thickness mostly repeats.", "note": "This is one small glass. Its step scatters from glass to glass by 0.6 to 1.2 V, depending on the layer, so only the mean of many is a prediction. A state's shares are as the DFT code divides it among the atoms, and another division would give other shares.", "zero_of_the_shifts": "The blank only adds HfO₂ to HfO₂, which should shift nothing, yet its vacuum step lies 0.26 ± 0.05 V from that of the stack with no layer, for an unknown cause. So the zero of these shifts is unsure by about that much, and those from the blank were mostly more negative than the measured ones.", "threshold_shift_of_all_cells_V": {"mean": 0.022, "standard_error": 0.071, "cells": 127, "mean_from_the_stack_with_no_layer": 0.288}, "r2SCAN": {"vacuum_step_hafnia_less_silica_eV": -0.667, "slab_gap_eV": 4.487, "highest_filled_state_shares": {"Si": 0.0, "O": 0.95, "Hf": 0.05, "Lu": 0.0, "Ga": 0.0}, "lowest_empty_state_shares": {"Si": 0.0, "O": 0.36, "Hf": 0.62, "Lu": 0.0, "Ga": 0.02}, "threshold_shift_V": 0.27, "largest_force_left_eV_per_angstrom": 0.08, "dopants": {"Ga": {"effective_coordination_number": 4.29, "oxygen_bond_angstrom": 1.886, "share_of_its_oxygens_on_Si": 0.56, "share_of_its_oxygens_on_Hf": 0.44}, "Lu": {"effective_coordination_number": 5.27, "oxygen_bond_angstrom": 2.226, "share_of_its_oxygens_on_Si": 0.7, "share_of_its_oxygens_on_Hf": 0.4}}, "Si_O_Si_bridges": 38, "oxygens_on_one_Si": 20, "O_O_bonds": 0}, "structure_from_the_learned_potentials": {"cell_angstrom": [10.5, 10.5, 30.0], "elements": "Si O O Si Si Si Si O O Si Si O Si O O O O O O Si O O Si O O O O Si O Si O Si O O O O O O Si O O O Si O Si O Si Si O Si O Si Si O O Si O O O O O O O Si O Si O O O O O O O O O O Hf O O O O O O Hf Hf O Hf Hf Hf Hf O Hf O O Hf Hf Hf O O O O O O Hf Hf O O O O O O O Hf O O Hf O O O O O Hf O Hf O O O O O O O Hf O Hf O Hf Hf O O O Hf O Hf Hf O Lu Lu O Ga O O O Ga O Ga Ga O O O O O O Lu Lu", "tags": "11100111110010101000110110011010100010101011100001110010100110110111010111121121121111111211121121112122112111212211122121112212122112112111221111111111111111111111", "positions_angstrom": [[7.517, 9.8, 16.587], [3.314, 5.023, 10.509], [2.512, 7.76, 14.964], [3.596, 3.694, 6.741], [5.059, 10.08, 8.561], [6.183, 4.436, 12.948], [3.085, 6.466, 11.151], [9.406, 0.092, 12.352], [2.844, 6.41, 12.753], [9.86, 5.638, 13.46], [6.963, 6.134, 8.328], [6.933, 4.547, 8.619], [10.477, 9.879, 11.288], [4.485, 0.013, 5.35], [3.813, 2.06, 14.754], [4.47, 0.942, 7.864], [3.996, 9.061, 13.161], [0.477, 1.61, 8.008], [4.698, 9.013, 7.413], [1.615, 8.083, 7.2], [4.485, 7.22, 10.898], [10.181, 6.052, 9.448], [4.222, 6.594, 6.694], [10.3, 6.01, 11.97], [8.38, 3.578, 10.764], [10.227, 4.294, 7.35], [6.672, 10.283, 8.727], [3.91, 8.606, 14.716], [1.108, 2.949, 15.454], [5.058, 1.201, 6.347], [4.878, 3.531, 12.413], [3.952, 9.093, 5.949], [10.172, 0.156, 9.883], [4.401, 7.62, 5.413], [2.312, 8.982, 5.99], [0.42, 6.954, 7.127], [8.438, 6.073, 13.965], [8.428, 6.353, 7.626], [3.011, 3.761, 9.58], [5.656, 6.439, 7.436], [1.432, 9.974, 11.972], [4.059, 3.789, 8.288], [0.986, 3.184, 13.878], [3.381, 2.462, 10.49], [7.345, 3.292, 9.592], [4.502, 2.638, 5.897], [7.608, 0.792, 7.828], [0.862, 3.185, 7.825], [8.03, 2.126, 8.7], [6.109, 7.075, 11.129], [7.661, 8.423, 15.845], [0.175, 6.914, 10.7], [9.959, 5.845, 7.866], [2.048, 3.235, 6.724], [10.013, 8.352, 10.946], [10.395, 0.1, 8.261], [6.874, 6.965, 9.716], [1.39, 3.783, 9.251], [3.802, 5.15, 6.092], [4.409, 9.788, 9.976], [0.772, 1.718, 13.221], [8.996, 0.065, 7.399], [3.077, 5.34, 15.16], [4.778, 2.298, 11.287], [0.916, 9.347, 8.0], [2.184, 6.341, 14.206], [6.026, 2.546, 10.308], [2.049, 9.732, 18.408], [6.688, 1.162, 6.512], [1.781, 7.155, 10.526], [2.917, 7.122, 7.608], [6.388, 5.702, 11.978], [6.848, 1.35, 19.666], [1.456, 3.908, 19.987], [1.64, 1.03, 20.473], [6.854, 0.35, 24.65], [0.417, 9.855, 17.122], [5.552, 4.832, 14.41], [8.784, 6.127, 23.01], [4.948, 7.612, 15.478], [4.011, 5.246, 19.89], [10.048, 4.086, 22.268], [0.613, 6.114, 14.401], [8.357, 4.485, 18.412], [8.651, 8.104, 19.044], [6.476, 0.412, 16.005], [4.586, 3.704, 18.454], [5.779, 6.328, 19.718], [0.314, 2.504, 21.224], [5.381, 5.927, 23.519], [9.262, 7.728, 20.945], [5.721, 2.375, 21.675], [2.169, 7.052, 17.792], [3.694, 9.518, 23.478], [5.899, 10.118, 19.782], [10.444, 6.046, 21.664], [7.72, 7.705, 22.303], [4.667, 0.085, 18.232], [7.857, 4.832, 16.479], [1.196, 7.217, 20.099], [6.766, 4.928, 24.493], [8.25, 2.615, 17.525], [0.486, 7.628, 22.774], [5.614, 9.969, 23.459], [2.856, 8.159, 19.425], [6.766, 8.359, 20.474], [7.528, 2.793, 22.56], [3.948, 10.336, 20.621], [3.715, 7.75, 21.191], [9.708, 5.583, 19.698], [2.106, 2.59, 22.394], [4.607, 7.662, 18.566], [2.858, 0.662, 22.222], [6.179, 7.997, 23.63], [10.449, 4.446, 17.592], [4.588, 1.052, 16.439], [3.112, 2.023, 17.809], [6.499, 0.382, 21.842], [4.74, 4.214, 22.496], [9.366, 2.711, 19.851], [3.627, 6.658, 24.021], [3.032, 4.213, 21.423], [8.958, 0.044, 16.862], [8.708, 1.18, 18.794], [8.662, 9.384, 22.921], [10.006, 0.918, 22.365], [6.328, 6.184, 21.709], [9.018, 2.514, 24.599], [10.069, 8.147, 17.703], [1.954, 5.753, 21.987], [4.574, 1.404, 23.046], [1.087, 5.594, 18.795], [7.236, 9.52, 18.227], [8.296, 1.042, 23.48], [8.76, 1.627, 14.487], [10.273, 9.447, 21.718], [8.42, 4.169, 23.694], [5.502, 2.795, 16.868], [4.254, 2.631, 20.289], [6.483, 4.27, 19.425], [2.577, 7.785, 22.777], [1.572, 9.717, 22.526], [3.771, 6.42, 16.811], [1.267, 2.955, 17.348], [7.502, 6.526, 18.577], [2.7, 0.456, 13.381], [7.027, 6.47, 15.473], [0.343, 1.272, 17.895], [2.959, 0.717, 19.161], [6.459, 8.466, 11.867], [5.255, 5.412, 17.469], [2.269, 3.862, 13.236], [5.022, 9.57, 11.653], [0.748, 10.114, 15.161], [10.03, 0.42, 14.111], [3.853, 3.813, 14.229], [7.314, 3.371, 13.312], [9.485, 9.996, 19.831], [2.716, 4.536, 17.674], [3.613, 10.044, 15.394], [10.087, 3.967, 13.461], [4.668, 0.91, 12.146], [7.4, 2.857, 15.627], [8.932, 2.382, 12.367]]}, "structure_after_r2SCAN": {"cell_angstrom": [10.5, 10.5, 30.0], "elements": "Si O O Si Si Si Si O O Si Si O Si O O O O O O Si O O Si O O O O Si O Si O Si O O O O O O Si O O O Si O Si O Si Si O Si O Si Si O O Si O O O O O O O Si O Si O O O O O O O O O O Hf O O O O O O Hf Hf O Hf Hf Hf Hf O Hf O O Hf Hf Hf O O O O O O Hf Hf O O O O O O O Hf O O Hf O O O O O Hf O Hf O O O O O O O Hf O Hf O Hf Hf O O O Hf O Hf Hf O Lu Lu O Ga O O O Ga O Ga Ga O O O O O O Lu Lu", "tags": "11100111110010101000110110011010100010101011100001110010100110110111010111121121121111111211121121112122112111212211122121112212122112112111221111111111111111111111", "positions_angstrom": [[7.66, 9.975, 16.526], [3.297, 5.076, 10.485], [2.603, 7.874, 14.953], [3.596, 3.694, 6.741], [5.059, 10.08, 8.561], [6.236, 4.525, 12.925], [3.102, 6.536, 11.106], [9.446, 0.162, 12.36], [2.889, 6.531, 12.714], [9.943, 5.758, 13.456], [6.963, 6.134, 8.328], [6.933, 4.547, 8.619], [10.497, 9.924, 11.298], [4.485, 0.013, 5.35], [3.842, 2.165, 14.732], [4.47, 0.942, 7.864], [4.034, 9.151, 13.144], [0.477, 1.61, 8.008], [4.698, 9.013, 7.413], [1.615, 8.083, 7.2], [4.51, 7.258, 10.835], [10.188, 6.089, 9.444], [4.222, 6.594, 6.694], [10.399, 6.051, 11.954], [8.455, 3.635, 10.707], [10.227, 4.294, 7.35], [6.672, 10.283, 8.727], [4.007, 8.706, 14.696], [1.2, 3.087, 15.449], [5.058, 1.201, 6.347], [4.925, 3.616, 12.41], [3.952, 9.093, 5.949], [10.187, 0.173, 9.88], [4.401, 7.62, 5.413], [2.312, 8.982, 5.99], [0.42, 6.954, 7.127], [8.517, 6.222, 13.924], [8.428, 6.353, 7.626], [3.013, 3.792, 9.585], [5.656, 6.439, 7.436], [1.449, 10.046, 11.98], [4.059, 3.789, 8.288], [1.051, 3.31, 13.873], [3.413, 2.52, 10.517], [7.378, 3.311, 9.585], [4.502, 2.638, 5.897], [7.608, 0.792, 7.828], [0.862, 3.185, 7.825], [8.03, 2.126, 8.7], [6.125, 7.147, 11.095], [7.762, 8.582, 15.804], [0.209, 6.966, 10.678], [9.959, 5.845, 7.866], [2.048, 3.235, 6.724], [10.032, 8.392, 10.975], [10.395, 0.1, 8.261], [6.895, 7.002, 9.689], [1.39, 3.783, 9.251], [3.802, 5.15, 6.092], [4.401, 9.82, 9.977], [0.821, 1.857, 13.187], [8.996, 0.065, 7.399], [3.17, 5.464, 15.124], [4.817, 2.368, 11.302], [0.916, 9.347, 8.0], [2.264, 6.461, 14.182], [6.076, 2.593, 10.336], [2.221, 9.937, 18.314], [6.688, 1.162, 6.512], [1.806, 7.232, 10.467], [2.917, 7.122, 7.608], [6.42, 5.791, 11.961], [6.998, 1.54, 19.611], [1.624, 4.066, 19.914], [1.788, 1.206, 20.409], [7.004, 0.521, 24.586], [0.589, 10.026, 17.061], [5.647, 4.904, 14.405], [8.934, 6.298, 22.946], [5.06, 7.698, 15.404], [4.17, 5.399, 19.835], [10.198, 4.257, 22.205], [0.686, 6.265, 14.392], [8.537, 4.659, 18.37], [8.808, 8.295, 18.99], [6.613, 0.585, 15.959], [4.782, 3.863, 18.398], [5.926, 6.506, 19.665], [0.467, 2.676, 21.176], [5.532, 6.098, 23.456], [9.409, 7.901, 20.887], [5.876, 2.57, 21.611], [2.346, 7.255, 17.784], [3.844, 9.689, 23.414], [6.06, 10.299, 19.731], [10.589, 6.221, 21.624], [7.87, 7.876, 22.24], [4.829, 0.288, 18.191], [8.02, 5.007, 16.445], [1.373, 7.466, 20.076], [6.916, 5.099, 24.43], [8.395, 2.792, 17.464], [0.636, 7.799, 22.71], [5.764, 10.14, 23.396], [3.049, 8.395, 19.398], [6.919, 8.541, 20.414], [7.678, 2.964, 22.496], [4.059, 10.435, 20.539], [3.905, 7.884, 21.149], [9.897, 5.772, 19.665], [2.256, 2.761, 22.331], [4.77, 7.843, 18.524], [3.008, 0.833, 22.158], [6.33, 8.168, 23.566], [10.628, 4.66, 17.561], [4.717, 1.2, 16.379], [3.254, 2.2, 17.746], [6.649, 0.553, 21.778], [4.89, 4.385, 22.432], [9.529, 2.888, 19.782], [3.777, 6.829, 23.958], [3.18, 4.388, 21.36], [9.121, 0.189, 16.779], [8.859, 1.365, 18.723], [8.812, 9.555, 22.857], [10.156, 1.089, 22.301], [6.491, 6.347, 21.646], [9.169, 2.685, 24.535], [10.242, 8.329, 17.666], [2.105, 5.924, 21.923], [4.724, 1.575, 22.982], [1.261, 5.809, 18.767], [7.392, 9.717, 18.173], [8.446, 1.214, 23.416], [8.839, 1.748, 14.455], [10.426, 9.613, 21.656], [8.57, 4.34, 23.631], [5.623, 2.964, 16.772], [4.393, 2.766, 20.227], [6.637, 4.418, 19.388], [2.727, 7.957, 22.714], [1.723, 9.888, 22.462], [3.889, 6.532, 16.79], [1.409, 3.135, 17.343], [7.679, 6.686, 18.562], [2.69, 0.509, 13.432], [7.116, 6.613, 15.454], [0.481, 1.442, 17.839], [3.119, 0.913, 19.108], [6.472, 8.537, 11.83], [5.437, 5.597, 17.441], [2.317, 4.001, 13.216], [5.046, 9.66, 11.646], [0.931, 10.306, 15.081], [10.096, 0.536, 14.094], [3.902, 3.92, 14.207], [7.397, 3.485, 13.254], [9.629, 10.176, 19.77], [2.895, 4.725, 17.629], [3.759, 10.13, 15.416], [10.137, 4.088, 13.502], [4.728, 0.984, 12.153], [7.513, 3.045, 15.571], [9.028, 2.483, 12.333]]}, "run_times": ["melt and quench of 2 cells with the learned potential PET-MAD, 64 runs (164 atoms): 2,019 to 6,539 s each on 4 vCPUs (AMD EPYC, Intel Xeon).", "r²SCAN relaxation, 128 runs (164 atoms): 152 to 1,283 s each on 16 vCPUs (AMD EPYC, Intel Xeon).", "HSE06 single point, 3 runs (164 atoms): 629 to 732 s each on 16 vCPUs (AMD EPYC)."]}